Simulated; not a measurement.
{"formula": "CdSb", "space_group": "Pbca", "property": "an insulator's quasiparticle gap, as photoemission measures it", "method": {"name": "G₀W₀, starting from the crystal as relaxed in r²SCAN+rVV10", "program": "dft", "settings": {"start": "HSE06"}, "as_run": ["G₀W₀ from HSE06, by the DFT code, on the structure that r²SCAN+rVV10 relaxed in the DFT code, with the screening's full dependence on frequency and without spin–orbit coupling or phonons."], "by_quantity": ["band gap, least direct gap: G₀W₀ from HSE06"], "in_general": "One step of many-body perturbation theory corrects a starting functional's band edges for screened exchange and correlation. Excitons, phonons and spin–orbit coupling, which usually lower absorption edges, are left out. Started from r²SCAN it averaged 0.1 eV above 24 simple solids' measured gaps, and started from HSE06 0.3, scattering by 0.2. From r²SCAN, shallow filled d levels left gaps too narrow, by 1.4 eV in CuCl and 0.5 in ZnO, probably partly because our basis is incomplete. The DFT code calculates the quasiparticle levels. Our own scripts extrapolate them in plane waves and k-points, interpolate the corrections onto the crystal's denser bands, and for heavy atoms may estimate spin–orbit coupling from its effect in r²SCAN."}, "notes": ["G₀W₀ from HSE06, by the DFT code, on the structure that r²SCAN+rVV10 relaxed in the DFT code, with the screening's full dependence on frequency and without spin–orbit coupling or phonons."], "caution": "Some of these results are doubtful; see the notes after them.", "values": {"band_gap_by_G₀W₀_from_HSE06_in_eV": 0.54, "least_direct_gap_by_G₀W₀_from_HSE06_in_eV": 0.8, "excess_of_the_least_direct_gap_over_the_band_gap_by_G₀W₀_from_HSE06_in_eV": 0.27}, "structure": {"cell": {"a": 6.495, "b": 8.283, "c": 8.573}, "sites": [["Cd", "8c", 0.0457, 0.1207, 0.1334], ["Sb", "8c", 0.1398, 0.574, 0.8966]], "relaxed_in": "r²SCAN+rVV10", "starting_structure": "a measured one from the Crystallography Open Database"}, "notes_on_the_results": {"notes": ["Band gap by G₀W₀: 0.54 eV, indirect, from a point near k = (0.43, 0, 0) to a point near k = (0.28, 0.23, 0.13). At their nearest, the two edges' k-points lie 0.25 Å⁻¹ apart. The least direct gap is 0.80 eV, at a point near k = (0.47, 0, 0). Here k is in the reciprocal axes of the conventional cell.", "In HSE06, G₀W₀'s two edge states lie 0.53 eV apart. With bare exact exchange in place of HSE06's exchange and correlation they would lie 4.5 eV apart, so screening takes back 4.0 eV. The quasiparticles' weights Z are 0.78 at the top and 0.79 at the bottom.", "Convergence: 16 k-points, with the screening and the empty bands cut off at 100 eV, give an unconverged 0.52 eV. Extrapolating the mesh, from 8 and 16 points, changes that by 0.00 eV. Extrapolating the basis, by runs with harder PAW files and cutoffs of up to 260 eV on a coarser mesh, and by a remainder that is fitted to higher cutoffs in small cells, changes it by +0.01 eV. An edge lies between the mesh's points, where the correction is interpolated. The numerical error is about ±0.06 eV, mostly from the basis.", "Spin–orbit coupling narrows r²SCAN's gap by 0.02 eV."], "on_the_method": {"caveats": ["An edge lies between the mesh's points, where the correction is interpolated. The numerical error is about ±0.06 eV, mostly from the basis."], "uncertainty_of_the_calculation": {"band gap": "0.06 eV"}}}, "run_times": {"this_calculation": ["G₀W₀@HSE06 quasiparticle energies with their ground state, 3 runs (16 atoms): from 18 min (2 k-points, 1,291 bands, 105 eV screening cutoff) to 79 min (2 k-points, 2,384 bands, 165 eV screening cutoff) on 16 vCPUs, summing to 2.0 h.", "G₀W₀@HSE06 quasiparticle energies with their ground state, 2 runs (16 atoms): 30 min (16 k-points, 1,187 bands, 100 eV screening cutoff) and 64 min (2 k-points, 4,555 bands, 260 eV screening cutoff) on 60 vCPUs (Intel Xeon).", "G₀W₀@HSE06 quasiparticle energies with their ground state (16 atoms, 2 k-points, 1,187 bands, 100 eV screening cutoff): 41 min on 4 vCPUs (AMD EPYC).", "r²SCAN+rVV10 single point with band energies (16 atoms, 54 k-points, bands at 2 k-points): 39 s on 4 vCPUs (AMD EPYC).", "r²SCAN single point, 2 runs (16 atoms): 10 s (24 k-points) and 25 s (96 k-points) on 4 vCPUs (Intel Xeon).", "r²SCAN single point with band energies, 3 runs (16 atoms, 54 k-points): from 13 s (bands at 29 k-points) to 23 s (bands at 85 k-points) on 16 vCPUs (Intel Xeon), summing to 51 s.", "r²SCAN single point with band energies, 2 runs (16 atoms, 54 k-points): 17 s (bands at 3 k-points) and 22 s (bands at 7 k-points) on 4 vCPUs.", "r²SCAN+SOC single point with band energies (16 atoms, 54 k-points, with a search for the band edges over many further k-points): 53 min on 16 vCPUs (AMD EPYC).", "Together these used 143 vCPU-hours."]}}